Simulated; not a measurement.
{"formula": "TiSn9O20", "space_group": "C2/m", "property": "dielectric response", "method": {"name": "r²SCAN perturbation theory, at 0 K", "program": "dft", "known_error": "In our tests against measurements, in r²SCAN, electronic permittivities under 5, in transition metals' compounds, were typically 10% off (4 crystals), and static ones under 20 were 4% off (85, mostly measured at room temperature)."}, "notes": ["But for a few atoms, the crystal's cell is nearly 5 copies of a smaller one. The smaller cell's bands and phonon branches are folded into this one's zone, so a gap may be direct, or a state or mode lie at Γ, only by that folding.", "The indices and the reflectance, at normal incidence, hold well below the gap and above the vibrations, and the polarisability is by Clausius and Mossotti's relation. A single permittivity is a mean over directions, and the single index and the reflectance follow from the mean electronic permittivity. The principal indices are listed lowest first, and the birefringence is their spread.", "Tensors have x along a and y in the plane of a and b, and a Born tensor is that of the atom at its site's listed position, with a row for each direction of the field. An element's sites are numbered in the structure's order.", "The listed frequencies are harmonic, at Γ and transverse, with each degenerate set given once. Stability away from Γ wasn't calculated.", "The values leave out spin–orbit coupling.", "The remaining notes are on the crystal's structure and ground state.", "The gap in r²SCAN is typically 20 to 30% too narrow, by our tests."], "caution": "Some of these results are doubtful; see the notes after them.", "structure": {"cell": {"a": 14.379, "b": 6.705, "c": 7.425, "beta": 92.48}, "sites": [["Ti", "2a", 0, 0, 0], ["Sn", "2c", 0, 0, 0.5], ["Sn", "4i", 0.1976, 0, 0.1988], ["Sn", "4i", 0.1994, 0, 0.7015], ["Sn", "4i", 0.3992, 0, 0.4013], ["Sn", "4i", 0.4012, 0, 0.9022], ["O", "4g", 0, 0.2987, 0], ["O", "4i", 0.0565, 0, 0.2469], ["O", "4i", 0.1329, 0, 0.9428], ["O", "4i", 0.2599, 0, 0.4554], ["O", "4i", 0.338, 0, 0.1451], ["O", "4i", 0.4618, 0, 0.6567], ["O", "8j", 0.1009, 0.1946, 0.5952], ["O", "8j", 0.1999, 0.3056, 0.1976]], "relaxed_in": "r²SCAN", "starting_structure": "a calculated one from the Materials Project"}, "values": {"static_permittivity": 14.7, "electronic_permittivity": 4.32, "ionic_permittivity": 10.4, "refractive_index": 2.08, "principal_refractive_indices": [2.03, 2.057, 2.149], "birefringence": 0.12, "reflectance_below_the_gap": 0.123, "electronic_polarisability_Å3_per_formula_unit": 44.9, "static_permittivity_tensor": [[12.9, 0, -0.6], [0, 17.0, 0], [-0.6, 0, 14.3]], "electronic_permittivity_tensor": [[4.51, 0, 0.21], [0, 4.23, 0], [0.21, 0, 4.23]], "born_charges_e": [{"site": "Ti", "mean": 5.77, "tensor": [[6.03, 0, 0.69], [0, 6.15, 0], [0.63, 0, 5.14]]}, {"site": "Sn1", "mean": 4.4, "tensor": [[4.28, 0, 0.19], [0, 3.75, 0], [-0.26, 0, 5.19]]}, {"site": "Sn2", "mean": 4.3, "tensor": [[4.65, 0, 0.63], [0, 4.51, 0], [0.66, 0, 3.73]]}, {"site": "Sn3", "mean": 4.41, "tensor": [[4.8, 0, -0.26], [0, 3.78, 0], [-0.03, 0, 4.65]]}, {"site": "Sn4", "mean": 4.28, "tensor": [[4.34, 0, 0.33], [0, 4.57, 0], [0.34, 0, 3.92]]}, {"site": "Sn5", "mean": 4.37, "tensor": [[4.46, 0, -0.06], [0, 4.16, 0], [-0.07, 0, 4.47]]}, {"site": "O1", "mean": -2.48, "tensor": [[-1.92, 0, -0.32], [0, -4.05, 0], [-0.32, 0, -1.45]]}, {"site": "O2", "mean": -2.43, "tensor": [[-2.39, 0, -0.32], [0, -1.31, 0], [-0.26, 0, -3.6]]}, {"site": "O3", "mean": -2.43, "tensor": [[-3.48, 0, 0.47], [0, -1.32, 0], [0.43, 0, -2.49]]}, {"site": "O4", "mean": -2.16, "tensor": [[-2.41, 0, 0.19], [0, -1.36, 0], [0.15, 0, -2.71]]}, {"site": "O5", "mean": -2.16, "tensor": [[-2.45, 0, 0.21], [0, -1.41, 0], [0.22, 0, -2.62]]}, {"site": "O6", "mean": -2.15, "tensor": [[-2.35, 0, 0.21], [0, -1.41, 0], [0.22, 0, -2.7]]}, {"site": "O7", "mean": -2.14, "tensor": [[-2.02, -0.04, -0.36], [-0.01, -2.77, 0.01], [-0.35, -0.01, -1.62]]}, {"site": "O8", "mean": -2.17, "tensor": [[-2.18, -0.12, -0.4], [-0.05, -2.78, -0.02], [-0.41, -0.04, -1.55]]}], "infrared_active_frequencies_cm-1": [97, 114, 120, 131, 149, 159, 192, 202, 212, 212, 228, 242, 243, 243, 251, 256, 259, 267, 288, 290, 298, 306, 334, 342, 362, 411, 430, 467, 487, 504, 508, 521, 531, 559, 561, 568, 583, 592, 605, 614, 648, 654, 722, 738, 749], "permittivity_that_each_adds": [0.1, 0.11, 0.04, 0.14, 0.07, 0.05, 0.01, 0.01, 0.0, 0.77, 0.05, 0.42, 2.21, 1.47, 0.01, 0.27, 0.25, 0.0, 0.05, 0.49, 0.1, 0.01, 0.07, 0.05, 0.0, 1.53, 0.51, 0.11, 0.36, 0.02, 0.01, 0.0, 0.0, 0.05, 0.0, 0.31, 0.0, 0.13, 0.26, 0.36, 0.0, 0.0, 0.0, 0.0, 0.0], "other_optical_frequencies_cm-1": [94, 111, 119, 123, 135, 164, 180, 203, 205, 205, 217, 237, 255, 261, 266, 279, 290, 309, 312, 316, 338, 382, 439, 470, 490, 495, 501, 519, 526, 536, 553, 580, 589, 599, 604, 614, 649, 688, 721, 736, 745, 769], "highest_polar_longitudinal_frequency_cm-1": 755}, "ground_state": {"method": "r²SCAN", "program": "dft", "energy_above_hull_meV_per_atom": 11, "magnetic_order": "none"}, "notes_on_the_results": {"notes": ["The k-mesh may be coarse for the vibrations. It wasn't refined further, since a small error in their forces would change the static permittivity by under 4%.", "Of the 10.4 that the ions add to the mean permittivity, 2.21 comes from the vibration at 243 cm⁻¹ (kinetic energy 83% O and 13% Sn), 1.53 from that at 411 cm⁻¹ (82% O and 11% Sn) and 1.47 from that at 243 cm⁻¹ (89% O and 11% Sn). The lowest vibration that adds 0.1 or more is at 114 cm⁻¹ (83% Sn and 11% Ti), and adds 0.11. The polar vibrations' mean frequency, weighted by what each adds and taken over inverse squares, is 266 cm⁻¹. That leaves out those under 114 cm⁻¹, which together add only 0.10.", "The lowest optical vibration's kinetic energy is 92% Sn, and the highest one's 100% O.", "The structure's symmetry forbids piezoelectricity."]}, "run_times": {"this_property": ["r²SCAN DFPT Γ-point phonons, permittivity and Born charges with their ground state (30 atoms, 48 k-points, further k-points of its own for the field's response): 3.4 min on 16 vCPUs (AMD EPYC)."]}}